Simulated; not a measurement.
{"formula": "FePd9Al2", "space_group": "P4/mmm", "property": "magnetic ground state among collinear orders", "method": {"name": "r²SCAN", "program": "dft", "known_error": "On metals of V to Ni other than oxides and halides in our tests, it told rightly whether a magnet has a net moment or is an antiferromagnet in 82 of 96, made strong magnets' net moments 14% too large on average, and gave moments to 13 of 22 that have no magnetic order. Its competing phases and elements may have used any of our builds. Put on one zero, their energies agreed within 0.13 meV per atom in nine of ten, but about one magnetic run in fifty ended in another state."}, "notes": ["The moments are spins alone, and a site's is that within a sphere whose radius is about 0.4 of its atom's shortest bond.", "A label such as Pd1 counts that element's sites, in the structure's order.", "r²SCAN puts the magnetic metals Cr, Fe and Co too low in energy beside many of their compounds, so one that has been made can seem unstable, most of all where that element is among its competing phases.", "Plain r²SCAN's moments in the antiferromagnetic metals that we tested were about right where the measured ones are large, but 1 to 2 μB too high where those are about 2 μB or less. Plain r²SCAN also gives moments, small or large, to many metals that have no magnetic order."], "caution": "Some of these results are doubtful; see the notes after them.", "structure": {"cell": {"a": 3.88, "c": 11.532}, "sites": [["Fe", "1a", 0, 0, 0], ["Pd", "1c", 0.5, 0.5, 0], ["Pd", "2e", 0, 0.5, 0.5], ["Pd", "2h", 0.5, 0.5, 0.3327], ["Pd", "4i", 0, 0.5, 0.1656], ["Al", "2g", 0, 0, 0.3341]], "relaxed_in": "r²SCAN", "starting_structure": "a calculated one, made by putting other elements into a structure from the Materials Project or the Crystallography Open Database and relaxing it with the learned potential PET-OMat"}, "values": {"magnetic_order": "antiferromagnetic", "kind_of_order_is_decided_in_this_method": true, "net_moment_μB_per_formula_unit": 0.0, "site_moments_μB": {"Fe": [3.56, -3.56], "Pd1": [0.28, -0.28], "Pd3": [0.06, -0.06], "Pd4": [0.2, -0.2]}, "list_of_orders": [{"order": "the ground state's order (spins opposed in none of the Fe–Fe pairs at 3.88 Å and all at 11.53 Å)", "energy_meV_per_magnetic_atom": -5.2}, {"order": "parallel spins", "energy_meV_per_magnetic_atom": 0}, {"order": "spins opposed in half of the Fe–Fe pairs at 3.88 Å and all at 11.53 Å", "energy_meV_per_magnetic_atom": 41}, {"order": "spins opposed in half of the Fe–Fe pairs at 3.88 Å and none at 11.53 Å", "energy_meV_per_magnetic_atom": 44}, {"order": "spins opposed in all of the Fe–Fe pairs at 3.88 Å and all at 11.53 Å", "energy_meV_per_magnetic_atom": 69}]}, "ground_state": {"method": "r²SCAN", "program": "dft", "energy_above_hull_meV_per_atom": 37}, "notes_on_the_results": {"notes": ["By their coarse meshes of k-points, the list's energies can be several meV off.", "Spins are parallel out to 10.97 Å, and opposed in all of the Fe–Fe pairs at 11.53 Å and in none at 11.64 Å. The spins form alternating (001) layers, 11.5 Å apart.", "This is the lowest state found from eight collinear starts. The list's distances and energies, per Fe, are from rougher runs with fewer k-points, on the structure relaxed from parallel spins. With the full k-points, and relaxed only where that promised a gain, this state lies 6.0 meV per Fe below parallel spins. Relaxing this order promised next to no gain, so its structure is the one to which the parallel start relaxed. The list leaves out further states, from +46 up."]}}